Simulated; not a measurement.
{"formula": "KPuO2(AsO4)", "space_group": "P-1", "property": "relaxed structure and formation energy", "method": {"name": "r²SCAN", "program": "dft", "known_error": "On compounds of Pa to Cm in our tests, with or without rVV10, it missed over 50 measured formation enthalpies by 0.07 to 0.08 eV per atom and 147 volumes by 2.2% on average."}, "notes": ["A learned potential took the relaxation's first steps, and DFT finished it. No distortion of lower symmetry was looked for, except any that an order of spins or orbitals brings, so the crystal may be unstable against one.", "The values with spin–orbit coupling rest on a further run, with no atom moved and the spins started along c. All the others leave it out. With Pa to Cm we haven't tested the coupling's effect on the formation energy against measurement, and it can differ much between functionals and between programs.", "The hull is built from a list of measured and predicted phases of these elements, in the same method. Most of those were relaxed by a learned potential and then loosely by DFT, which in a few left the potential's cell as it was.", "In our tests the cohesive energies of Th to Cm missed by up to 1 eV per atom.", "The density takes Pu's mass number as 244.", "A label such as Pu1 counts that element's sites, in the structure's order.", "Our list of phases has no other structure of this formula, so none was compared.", "A partly filled 5f shell has several states in r²SCAN, and a calculation can end in one that is up to 0.1 eV per atom above the lowest, with another gap and another ranking of the magnetic orders.", "The moments on plutonium are the spins alone, without the orbital moment, which opposes the spin and is usually as large or larger. The real moments on plutonium, and their order, may be quite different, or they may vanish.", "Plutonium has no stable isotope, so this crystal is radioactive.", "With spin–orbit coupling a gap in r²SCAN is usually too narrow, so it needn't be nearer the real one than the gap without.", "r²SCAN can choose the wrong magnetic order, or give one to a crystal that really has none."], "caution": "Some of these results are doubtful; see the notes after them.", "structure": {"cell": {"a": 5.701, "b": 5.936, "c": 9.889, "alpha": 94.17, "beta": 97.6, "gamma": 104.02}, "sites": [["K", "2i", 0.1001, 0.4792, 0.7807], ["Pu", "1a", 0, 0, 0], ["Pu", "1h", 0.5, 0.5, 0.5], ["As", "2i", 0.4637, 0.0267, 0.7445], ["O", "2i", 0.1603, 0.297, 0.041], ["O", "2i", 0.1924, 0.4105, 0.423], ["O", "2i", 0.247, 0.8936, 0.1694], ["O", "2i", 0.262, 0.9512, 0.8548], ["O", "2i", 0.4071, 0.2542, 0.666], ["O", "2i", 0.414, 0.7852, 0.6334]], "relaxed_in": "r²SCAN", "before_relaxation": {"source": "a guess, made by putting other elements into another crystal's structure, and relaxing or resizing it with learned potentials", "space_group": "P-1", "cell": {"a": 5.741, "b": 5.916, "c": 9.886, "alpha": 93.47, "beta": 96.1, "gamma": 102.82}, "sites": [["K", "2i", 0.0901, 0.4798, 0.7723], ["Pu", "1a", 0, 0, 0], ["Pu", "1h", 0.5, 0.5, 0.5], ["As", "2i", 0.4724, 0.0236, 0.7473], ["O", "2i", 0.1472, 0.3001, 0.0332], ["O", "2i", 0.1906, 0.4194, 0.4357], ["O", "2i", 0.2414, 0.9008, 0.1728], ["O", "2i", 0.2679, 0.9452, 0.8583], ["O", "2i", 0.4158, 0.2558, 0.6697], ["O", "2i", 0.4232, 0.784, 0.636]]}}, "values": {"formation_energy_eV_per_atom": -2.191, "energy_above_hull_meV_per_atom": 0, "cohesive_energy_eV_per_atom": 4.86, "band_gap_eV": 1.52, "gap_is_direct": false, "least_direct_gap_eV": 1.55, "density_g_per_cm3": 4.71, "volume_Å3_per_atom": 17.77, "magnetic_order": "ferromagnetic", "kind_of_order_is_decided_in_this_method": false, "net_moment_μB_per_formula_unit": 2.0, "formation_energy_with_spin_orbit_eV_per_atom": -2.226, "band_gap_with_spin_orbit_eV": 1.39, "dimensions_of_bonding": 3, "is_polar": false, "nearest_neighbours_Å": {"As–O": 1.68, "Pu–O": 1.75, "K–O": 2.66}, "neighbours": {"K": "7 O at 2.66 to 2.90 Å [2 more O at 3.57 to 3.65 Å]", "Pu1 and Pu2": "6 O (2 at 1.75 to 1.77 and 4 at 2.26 to 2.30 Å, the nearest two 180° apart) [PuO₆ octahedron, uneven bonds]", "As": "4 O (2 at 1.68 and 2 at 1.69 Å) [AsO₄ tetrahedron, angles 104 to 112°]", "O1": "1 Pu at 1.77 Å and 2 K at 2.87 and 2.90 Å", "O2": "1 Pu at 1.75 Å and 1 K at 2.66 Å", "O3, O4, O5 and O6": "1 As at 1.68 to 1.69 Å, 1 Pu at 2.26 to 2.30 Å and 1 K at 2.71 to 2.85 Å"}, "shortest_distances_of_other_pairs_Å": {"K–Pu": 3.68}, "lowest_mixture_of_other_formulas": [{"formula": "KAsO3", "space_group": "Pbcn", "share_of_atoms": 0.556, "formation_energy_eV_per_atom": -1.671, "structure_is_from": "the Materials Project"}, {"formula": "PuO2", "space_group": "Fm-3m", "share_of_atoms": 0.333, "formation_energy_eV_per_atom": -3.581, "structure_is_from": "the Materials Project"}, {"formula": "O2", "space_group": "C2/m", "share_of_atoms": 0.111, "formation_energy_eV_per_atom": -0.028, "structure_is_from": "the Materials Project"}], "energy_above_that_mixture_meV_per_atom": -67}, "notes_on_the_results": {"notes": ["The lowest orders that were compared lie within 1 meV per magnetic atom of each other, so in this method the crystal would order only below about 10 K, if at all, unless other pairs of spins couple more strongly.", "Through its 6 O, each Pu shares corners with 4 As. Through its 4 O, As shares corners with 4 Pu. That count leaves out K.", "The formation energy is relative to bcc K, distorted δ-Pu (not its usual form, antiferromagnetic in r²SCAN, unlike the real metal), black As (not its usual form) and O₂ molecules.", "The magnetic order is undecided, since the lowest states are too close to rank with confidence.", "The gap depends on the order: in r²SCAN and on the same k-points, another state, with opposed spins and no net moment, has a gap that is 0.11 eV wider.", "The band gap is indirect, from Γ to the zone-boundary point k = (0, 0.5, −0.5). Both edges of the gap belong to the majority spin. The least direct gap within one spin lies at the zone-boundary point k = (0, 0.5, −0.5). r²SCAN puts the filled 5f levels of plutonium too high and the empty ones too low, so the real gap may be much wider than r²SCAN's, as it was by 1.5 to 2 eV in our tests of three dioxides. Here k is in the reciprocal axes of the conventional cell."]}, "run_times": {"relaxation_and_ground_state": ["The learned potential PET-OMat, first guess at the structure, which DFT may not use (18 atoms): 9 s on 4 vCPUs (AMD EPYC).", "r²SCAN single point, 33 runs (spin-polarised): from 8 s (18 atoms, 32 k-points, light settings) to 3.2 min (36 atoms, 72 k-points) on 16 vCPUs, summing to 33 min.", "r²SCAN single point (18 atoms, 32 k-points, light settings): 35 s on 4 vCPUs (Intel Xeon).", "r²SCAN relaxation (18 atoms, 32 k-points, spin-polarised, 16 steps): 5.6 min on 16 vCPUs (AMD EPYC).", "r²SCAN single point with band energies, 4 runs (18 atoms, spin-polarised): from 26 s (24 k-points, bands at 17 k-points) to 2.0 min (144 k-points, bands at 115 k-points) on 16 vCPUs (Intel Xeon), summing to 6.0 min.", "r²SCAN+SOC single point with band energies, 2 runs (18 atoms, 24 k-points): 4.6 min (bands at 17 k-points) and 26 min (with a search for the band edges over many further k-points) on 16 vCPUs (Intel Xeon).", "Together these used 20 vCPU-hours."]}}